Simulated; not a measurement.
{"formula": "MgRuRhSb", "space_group": "F-43m", "property": "optical response and colour of a metal", "method": {"name": "r²SCAN", "program": "dft", "known_error": "In our tests on 21 metals, its reflectance near 633 nm missed the measured one by 4 percentage points in the median, but by 19 to 28 in copper, TiN and AuAl₂, and in an earlier test by 38 in VN."}, "notes": ["The spectrum is that of independent particles, without local fields or spin–orbit coupling. The free electrons' damping isn't calculated, but taken as 0.1 eV. The transitions between bands are smeared by 0.1 eV, and their lifetimes, which would smooth peaks and dips, are left out.", "A reflectance is a flat surface's at normal incidence, and the colour is that of its mirror reflection in daylight. They and ε are means over polarisations. The film is free-standing and has that mean ε, and the sunlight is AM1.5G. The sphere is far smaller than the wavelength, and a value for a range is a mean over photon energy. The dip is the lowest clear local minimum from 390 to 750 nm, and its place is only rough.", "The lowest plasmon is taken as the first energy at which ε₁ rises through zero with an ε₂ under 2, or under 5 if that zero is sharp. The strongest peak of energy loss can lie far higher. Over 8 eV ε₁ often grazes zero, so the plasmon can be many eV wide, and another zero could have counted. Its energy hasn't been tested against measurement."], "values": {"unscreened_plasma_energy_of_free_electrons_eV": 3.48, "lowest_plasmon_eV": 17.9, "interband_onset_eV": null, "reflectance_percent": {"450 nm": 40, "550 nm": 52, "633 nm": 51, "650 nm": 51}, "permittivity_at_633_nm": {"ε1": 4.9, "ε2": 21}, "dip_in_reflectance": {"wavelength_nm": 460, "reflectance_percent": 40}, "interband_ε2": {"0.5 eV": 18, "0.75 eV": 29, "1 eV": 26, "1.25 eV": 21, "1.5 eV": 20, "2 eV": 21, "3 eV": 15, "5 eV": 11}, "colour_CIELAB": {"L*": 77, "a*": -4, "b*": 10, "C*": 11}, "sunlight_absorbed_by_an_opaque_piece_percent": 49, "daylight_through_a_10_nm_film_percent": 25, "absorption_of_a_small_sphere_in_water_um2_per_um3": {"400 to 700 nm": 15, "700 to 1350 nm": 5.3}, "mean_interband_ε2_from_800_to_2500_nm": 24}, "structure": {"cell": {"a": 6.267}, "sites": [["Mg", "4a", 0, 0, 0], ["Ru", "4c", 0.25, 0.25, 0.25], ["Rh", "4d", 0.75, 0.75, 0.75], ["Sb", "4b", 0.5, 0.5, 0.5]], "relaxed_in": "r²SCAN", "starting_structure": "a calculated one from the Alexandria database"}, "ground_state": {"method": "r²SCAN", "program": "dft", "energy_above_hull_meV_per_atom": 59, "magnetic_order": "none"}, "notes_on_the_results": {"notes": ["The mean ε₁ first rises through zero at 0.56 eV, but with an ε₂ of 26 that is too damped to count as a plasmon. The lowest zero that is sharp, or has little loss, is the plasmon at 17.90 eV.", "Up to 8 eV, the mean ε₂ of the transitions between bands has local peaks of 30 at 0.8 eV, 15 at 3.0 eV, 11 at 5.1 eV and 9.1 at 6.4 eV. It is already over 1 at 0.3 eV, the lowest energy that is looked at, so no onset is given. A clear window, in which it stays under 1 just above the plasmon, is looked for only where the plasmon lies under 5 eV.", "Between 0.5 and 5 eV, a small sphere of it in water absorbs with its most prominent peak at 4.01 eV, where its cross-section for each volume is 45 μm² per μm³ and ε is 0.66 + 7.1i. The sphere's plasmon needs ε₁ near −3.5 and a small ε₂."]}, "run_times": {"this_property": ["r²SCAN single point with independent-particle optics (4 atoms, 1,024 k-points, 60 bands, k·p interpolation between the k-points): 35 s on 4 vCPUs (AMD EPYC)."]}}